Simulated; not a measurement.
{"formula": "PdTeO4", "space_group": "P2_1/c", "property": "band gap and magnetic moments under pressure", "method": {"name": "r²SCAN, from cells of slightly less and more volume with the shape and atoms relaxed, at 0 K", "program": "dft", "known_error": "In our tests of r²SCAN on nine mostly stiff crystals without moments, the gap's dE/d ln V was on average 1.0 eV from the measured one and its dE/dP 7 meV per GPa, though a soft crystal's error per GPa can be many times that, and those tests say nothing of a magnet's slopes."}, "notes": ["The slopes leave out spin–orbit coupling, which can change them.", "The remaining notes are on the crystal's structure and ground state.", "r²SCAN can choose the wrong magnetic order, or give one to a crystal that really has none."], "caution": "Some of these results are doubtful; see the notes after them.", "values": {"gap_slope_with_pressure_meV_per_GPa": 2.4, "gap_slope_with_log_volume_eV": -0.38, "least_direct_gap_slope_with_log_volume_eV": -0.09, "log_moment_slope_with_log_volume": 0.29, "hydrostatic_bulk_modulus_GPa": 159}, "structure": {"cell": {"a": 5.729, "b": 4.811, "c": 5.638, "beta": 110.91}, "sites": [["Pd", "2a", 0, 0, 0], ["Te", "2d", 0.5, 0, 0.5], ["O", "4e", 0.1827, 0.1694, 0.3759], ["O", "4e", 0.364, 0.7251, 0.6839]], "relaxed_in": "r²SCAN", "starting_structure": "a calculated one from the Alexandria database"}, "ground_state": {"method": "r²SCAN", "program": "dft", "energy_above_hull_meV_per_atom": 68, "band_gap_eV": 0.27, "band_gap_with_spin_orbit_eV": 0.25, "magnetic_order": "antiferromagnetic"}, "notes_on_the_results": {"notes": ["With 1% less and more volume (steps of 0.01 in ln V), and the shape and atoms relaxed, in the same magnetic order, the pressure changes by +1.62 and −1.57 GPa, which is a bulk modulus of 159 GPa. Each 1% of volume changes a by 0.42%, b by 0.40% and c by 0.25%, and the angles too.", "The r²SCAN gap changes by +3 meV when squeezed and by −5 meV when stretched, so dE/d ln V is −0.38 eV and dE/dP is 2.4 meV per GPa.", "The least direct gap changes by +1 meV when squeezed and by −1 meV when stretched, so its dE/d ln V is −0.09 eV and its dE/dP is 0.6 meV per GPa.", "The integral of the spin density's size, which is 0.28 μB per atom, changes by −0.29% when squeezed and by +0.28% when stretched, so d ln m/d ln V is 0.29.", "A slope of under 1 eV in the volume is within the method's error, so even its sign is unsure.", "The remaining notes are on the crystal's structure and ground state.", "Learned potentials relaxed some other structures of this formula and put them higher, and DFT didn't calculate them, so one may still be lower.", "Without a U, the gap in r²SCAN of a compound with moments on an open d shell can be several times too narrow."]}, "run_times": {"this_property": ["r²SCAN relaxation in a fixed cell, 9 runs (24 atoms, 144 k-points, spin-polarised): from 20 s (1 step) to 40 s (4 steps) on 16 vCPUs (AMD EPYC), summing to 4.4 min.", "r²SCAN single point with band energies, 3 runs (24 atoms, 144 k-points, spin-polarised): from 36 s (bands at 151 k-points) to 41 s (bands at 122 k-points) on 16 vCPUs (AMD EPYC), summing to 2.0 min.", "Together these used 1.7 vCPU-hours."]}}